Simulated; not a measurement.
{"formula": "Ni3(AsO4)2", "space_group": "Cmce", "property": "band gap", "method": {"name": "HSE06, without phonons or spin–orbit coupling", "program": "dft", "known_error": "In our tests on 44 magnetic insulators of 3d metals, HSE06 missed the measured gap, mostly an edge of absorption, by 0.7 eV on average, and was usually too wide."}, "notes": ["The least direct gap is taken within one spin.", "Excitations within a partly filled d shell can absorb light far below this gap.", "Coordinates of k are in the reciprocal axes of the conventional cell.", "The remaining notes are on the crystal's structure and ground state.", "r²SCAN+U can choose the wrong magnetic order, or give one to a crystal that really has none."], "caution": "The crystal's structure or ground state is in some doubt; see the notes after the results.", "values": {"band_gap_eV": 4.16, "gap_type": "indirect", "valence_top_at": "zone-boundary point k = (0, 1, 0)", "conduction_bottom_at": "Γ", "least_direct_gap_eV": 4.28, "least_direct_gap_at": "Γ", "sizes_of_the_largest_moments_within_atomic_spheres_μB": {"Ni": 1.73}}, "structure": {"cell": {"a": 5.929, "b": 11.277, "c": 8.177}, "sites": [["Ni", "4a", 0, 0, 0], ["Ni", "8e", 0.25, 0.1332, 0.25], ["As", "8f", 0, 0.1241, 0.6156], ["O", "8f", 0, 0.0021, 0.7487], ["O", "8f", 0, 0.2468, 0.7338], ["O", "16g", 0.2362, 0.1207, 0.5001]], "relaxed_in": "r²SCAN+U (U = 2.4 eV on Ni)", "starting_structure": "a measured one from the Crystallography Open Database"}, "ground_state": {"method": "r²SCAN+U", "program": "dft", "energy_above_hull_meV_per_atom": 0, "band_gap_eV": 3.0, "magnetic_order": "ferrimagnetic", "kind_of_order_is_decided_in_this_method": false}, "notes_on_the_results": {"notes": ["Both edges belong to the majority spin.", "The remaining notes are on the crystal's structure and ground state.", "The magnetic order is undecided, since the lowest states are too close to rank with confidence."]}, "run_times": {"this_property": ["HSE06 single point with band energies (26 atoms, 32 k-points, bands at 1 k-point, spin-polarised): 2.3 min on 16 vCPUs (AMD EPYC)."]}}